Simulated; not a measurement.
{"formula": "SrCu4Bi", "space_group": "F-43m", "property": "electric field gradients and quadrupole couplings", "method": {"name": "r²SCAN", "program": "dft", "known_error": "In our tests on 74 crystals, 83 quadrupole couplings of various elements lay typically 10% from the measured ones, and within 25% four times in five, though small ones can be far off."}, "notes": ["The gradients are for atoms at rest. Vzz is the tensor's principal value of largest size. A coupling is the size of eQVzz/h, for the isotope's tabulated quadrupole moment Q (Stone, IAEA, INDC(NDS)-0833, 2021).", "Spin–orbit coupling is left out, which can move the gradients at and beside Bi. In our tests it moved some heavy elements' by next to nothing, and Bi's in Bi₂Se₃ by over half."], "structure": {"cell": {"a": 7.522}, "sites": [["Sr", "4a", 0, 0, 0], ["Cu", "16e", 0.6254, 0.6254, 0.6254], ["Bi", "4c", 0.25, 0.25, 0.25]], "relaxed_in": "r²SCAN", "starting_structure": "a guess, made by putting other elements into a structure that a learned potential had relaxed, and scaling its cell"}, "values": {"sites": {"Sr": {"Vzz_1e21_V_per_m2": 0.0}, "Cu": {"Vzz_1e21_V_per_m2": -5.34, "asymmetry": 0.0, "Vzz_axis": "along ⟨111⟩", "isotope": "63Cu", "quadrupole_coupling_size_MHz": 28.4, "highest_NQR_line_MHz": 14.2}, "Bi": {"Vzz_1e21_V_per_m2": 0.0}}}, "ground_state": {"method": "r²SCAN", "program": "dft", "energy_above_hull_meV_per_atom": 323, "magnetic_order": "none"}, "notes_on_the_results": {"notes": ["Among the atoms of Cu, Vzz lies along 4 different directions.", "By Löwdin's projections, Cu's d orbitals hold 9.79 electrons, and dxy + dx²−y² − (dxz + dyz)/2 − dz² is +0.01, with z along the axis of Vzz. These counts move charge from anions to cations, so they compare only between sites with like neighbours, and to about 0.03 electron. A positive imbalance makes Vzz more positive, but uneven p orbitals, which aren't counted, often outweigh it."]}, "run_times": {"this_property": ["r²SCAN single point with electric field gradients, 2 runs (6 atoms): 17 s (12×12×12 k-mesh) and 32 s (16×16×16 k-mesh) on 4 vCPUs (AMD EPYC).", "r²SCAN single point (6 atoms, 1,024 k-points): 12 s on 4 vCPUs (AMD EPYC).", "Together these used 4.1 vCPU-minutes."]}}